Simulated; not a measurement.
{"series": "A radical breaks one of a surface atom's bonds (the etchant: Cl; the surface: Si₀.₅Ge₀.₅(100)-(2×1), with one Cl on each dimer atom; the site: 1; the atom's end groups: Cl; the atom's bonds to the solid: 3; the atom that the radical attacks: the reacting one; the kind of bond: one to the solid)", "what_changes": "the bond", "about": "These values are gathered from the members' own records, and the series may have further members that aren't given here. A pair of members is compared in the methods that have both. The methods disagree on it if two put it in opposite orders, each by more than any stated margin, and it's otherwise too close to tell if one is within that margin. Signs are counted likewise. A percentage is null where the mean size is within the margin. Agreement between methods doesn't show that they're right.", "quantities": [{"quantity": "the adsorption energy, in eV", "methods_and_checks": ["Plane-wave PAW DFT on slabs in the DFT code, with no zero-point terms. A learned potential proposed the structures, r²SCAN+rVV10 converged them, and any other method is a single point on those. For five abstractions of H from silanes and germane by H or Br atoms in the gas, whose measured activation energies are 0.03 to 0.22 eV, r²SCAN+rVV10 and HSE06-D3(BJ) gave no barrier, and CCSD(T) on r²SCAN+rVV10's paths was 67% too low, so all missed our mark. The highest step of one atom's removal didn't predict the measured activation energies of eight whole etches of Si and SiO₂, and missed our mark. Three of those, all by halogens or their atoms, had a stage for which no path to a stable product was found, and the other five were off by 0.8 eV on average (about 80%). RPBE has no dispersion term, so can put a state that dispersion binds, as it does a large adsorbed molecule, far too high. The methods' agreement is therefore also counted without it. A value “on a cluster” is a hybrid's on the slab, corrected to the named method on a cluster that is cut from it, and so isn't independent of that hybrid's."], "members": [{"member": "to *Ge (a back bond)", "note": "Its own record lists a doubt.", "HSE06-D3(BJ)": -0.24, "rev-vdW-DF2": -0.44, "RPBE": -0.11, "ωB97M-V on a cluster": -0.2}, {"member": "to *GeCl (a dimer bond)", "note": "Its own record lists a doubt. It rests on a state in which the gas has taken part of an electron from the slab with no covalent bond, which semilocal DFT probably puts too low.", "r²SCAN+rVV10": -0.42, "HSE06-D3(BJ)": -0.26, "rev-vdW-DF2": -0.58, "RPBE": 0.11, "ωB97M-V on a cluster": -0.18}]}, {"quantity": "the reaction energy, in eV", "methods_and_checks": ["Plane-wave PAW DFT on slabs in the DFT code, with no zero-point terms. A learned potential proposed the structures, r²SCAN+rVV10 converged them, and any other method is a single point on those. For five abstractions of H from silanes and germane by H or Br atoms in the gas, whose measured activation energies are 0.03 to 0.22 eV, r²SCAN+rVV10 and HSE06-D3(BJ) gave no barrier, and CCSD(T) on r²SCAN+rVV10's paths was 67% too low, so all missed our mark. The highest step of one atom's removal didn't predict the measured activation energies of eight whole etches of Si and SiO₂, and missed our mark. Three of those, all by halogens or their atoms, had a stage for which no path to a stable product was found, and the other five were off by 0.8 eV on average (about 80%). RPBE has no dispersion term, so can put a state that dispersion binds, as it does a large adsorbed molecule, far too high. The methods' agreement is therefore also counted without it. A value “on a cluster” is a hybrid's on the slab, corrected to the named method on a cluster that is cut from it, and so isn't independent of that hybrid's."], "members": [{"member": "to *Ge (a back bond)", "note": "Its own record lists a doubt.", "r²SCAN+rVV10": -1.62, "HSE06-D3(BJ)": -1.5, "RPBE": -0.94, "ωB97M-V on a cluster": -1.52}, {"member": "to *GeCl (a dimer bond)", "note": "Its own record lists a doubt.", "r²SCAN+rVV10": -1.91, "HSE06-D3(BJ)": -1.87, "rev-vdW-DF2": -1.91, "RPBE": -1.1, "ωB97M-V on a cluster": -1.92}]}]}